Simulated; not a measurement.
{"formula": "FrTi2Br7", "space_group": "P2_1/m", "property": "refractive index and optical absorption", "method": {"name": "r²SCAN+U+rVV10 by independent particles, moved to HSE06's gap, without excitons, local fields, phonons or spin–orbit coupling", "program": "dft", "known_error": "We have no test on magnets, and in our tests on 54 other crystals with direct gaps over 1.2 eV, it missed the refractive index measured below the gap by 3% on average."}, "notes": ["In a magnet one shift for all transitions is crude, and those within an ion's own shell, which colour many such crystals, are missing.", "The onsets share the error of HSE06's gap. In our tests on 44 magnetic insulators of 3d metals, HSE06 missed the measured gap, mostly an edge of absorption, by 0.7 eV on average, and was usually too wide.", "Coordinates of k are in the reciprocal axes of the conventional cell.", "The remaining notes are on the crystal's structure and ground state.", "Nearly all the compounds of Fr from which the hull is built are copies of like elements' compounds, so a missing competing phase is likelier than usual.", "In our tests on five chlorides and bromides, the gap in r²SCAN with a U was up to 1.5 eV too narrow.", "r²SCAN+U+rVV10 can choose the wrong magnetic order, or give one to a crystal that really has none.", "A U can give moments to a compound with one d electron that really has none, as it does the metal SrVO₃, and VO₂, whose ions really pair."], "values": {"refractive_index_at_long_wavelengths": 1.98, "electronic_permittivity": 3.92, "refractive_index_at_589_nm": 2.06, "refractive_index_at_589_nm_by_polarisation": {"at 29° from a": 1.97, "at 31° from c": 2.11, "along b": 2.11}, "birefringence_at_long_wavelengths": 0.109, "birefringence_at_589_nm": 0.144, "abbe_number": null, "onset_of_direct_absorption_at_1_per_μm_eV": 2.74, "onset_above_band_gap_eV": 0.03, "onset_of_direct_absorption_at_10_per_μm_eV": 3.82, "direct_absorption_at_589_nm_per_μm": 0, "efficiency_of_an_ideal_solar_cell_0.5_μm_thick_by_direct_absorption_percent": 5.1}, "structure": {"cell": {"a": 6.657, "b": 12.357, "c": 7.635, "beta": 91.17}, "sites": [["Fr", "2e", 0.0675, 0.25, 0.3653], ["Ti", "4f", 0.4058, 0.1114, 0.8578], ["Br", "2e", 0.1023, 0.25, 0.8671], ["Br", "2e", 0.5574, 0.25, 0.0958], ["Br", "2e", 0.5651, 0.25, 0.6361], ["Br", "4f", 0.2512, 0.0025, 0.6267], ["Br", "4f", 0.2618, 0.5017, 0.1143]], "relaxed_in": "r²SCAN+U+rVV10 (U = 1.4 eV on Ti)", "starting_structure": "a guess, made by putting other elements into another crystal's structure, with its cell estimated from like compounds, by learned potentials and a fit to DFT's volumes"}, "ground_state": {"method": "r²SCAN+U+rVV10", "program": "dft", "energy_above_hull_meV_per_atom": 0, "magnetic_order": "antiferromagnetic"}, "notes_on_the_results": {"notes": ["Every transition is moved up by 0.84 eV, which makes the least direct gap 2.74 eV, as in HSE06. The band gap in HSE06 is 2.71 eV, and without phonons nothing is absorbed between the two.", "The transition across r²SCAN+U+rVV10's least direct gap, at a point near k = (0.27, 0.44, 0), is forbidden or nearly so: its Kane energy 2|p|²/m is under 0.01 eV. The first transition at that point whose mean Kane energy is 1 eV or more lies 2.83 eV higher.", "Some polarisation reaches 1 per μm at 2.74 eV, and at 3.66 eV all of them do, a spread of 0.92 eV. The first polarisation lies along b and the last at 32° from a, 90° apart. In between, the strongest absorption falls back to 0.00 per μm, at 3.23 eV.", "Up to 10 eV, the mean ε₂, smoothed by 0.1 eV, has peaks of 3.3 at 4.9 eV, 3.6 at 5.7 eV and 3.3 at 6.6 eV.", "The mean index rises by 0.0812 from 656 to 486 nm, for an Abbe number of 13.1, which doesn't count, since the crystal absorbs at or near those wavelengths.", "Sunlight (AM1.5G) offers 3.9 mA/cm² above the band gap of 2.71 eV, of which a film 500 nm thick on a mirror, with no reflection at its front, absorbs 2.3. With only the radiative loss of a perfect absorber with that gap, a film's efficiency would be 5.1%."]}, "run_times": {"this_property": ["HSE06 single point with band energies (20 atoms, 6 k-points, bands at 10 k-points, spin-polarised): 86 s on 32 vCPUs (Intel Xeon).", "r²SCAN+U+rVV10 single point with independent-particle optics, 2 runs (20 atoms, 72 k-points, spin-polarised): 1.8 min (1 k-point for the optics, 59 empty bands) and 71 min (129 empty bands, k·p interpolation between the k-points) on 16 vCPUs.", "Together these used 20 vCPU-hours."]}}